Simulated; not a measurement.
{"formula": "MnInAlF6", "space_group": "P312", "property": "magnetocrystalline anisotropy and orbital moments", "method": {"name": "r²SCAN with spin–orbit coupling, in the projected form, by second variation", "program": "dft", "known_error": "On insulators with first-row d³ or high-spin d⁵ ions in our tests, it missed the measured anisotropy by up to 0.35 meV per magnetic atom. On eight of those in the DFT code, second variation missed by up to 0.13 meV, which was half of that crystal's measured value, and gave the wrong sign for one with a tiny anisotropy. r²SCAN has no unique form for spins that can tilt. On 60 random magnets with small cells, in the DFT code but with older PAW data and coarser k-meshes, the spin–orbit part in its multicollinear form, which we trust less, differed from the projected form's by a median of 21%, and had the other sign for 6. In the projected form, second variation came within 10% of self-consistent runs for 56 of the 58 of those that had both."}, "notes": ["These values belong to the calculated collinear order, which may well not be the real one, and another order would have others.", "The anisotropy is for 0 K, and includes the dipolar energy. We haven't tested the orbital moments against measurements.", "The remaining notes are on the crystal's structure and ground state.", "In our tests on five chlorides and bromides, the gap in r²SCAN with a U was up to 1.5 eV too narrow. We have tested no fluoride, whose gap may be several eV too narrow.", "r²SCAN+U can choose the wrong magnetic order, or give one to a crystal that really has none."], "caution": "Some of these results are doubtful; see the notes after them.", "values": {"anisotropy_constant_MJ_per_m3": -0.013, "anisotropy_energy_meV_per_magnetic_atom": -0.012, "easy_plane_at_right_angles_to": "c", "direction_is_clear_of_the_known_error": false, "spin_magnetisation_T": 0.4, "orbital_moments_μB": {"spins along c": {"Mn": 0.002}, "spins along [1 −1 0]": {"Mn": 0.002}}}, "structure": {"cell": {"a": 5.339, "c": 5.838}, "sites": [["Mn", "1a", 0, 0, 0], ["In", "1d", "1/3", "2/3", 0.5], ["Al", "1e", "2/3", "1/3", 0], ["F", "6l", 0.3758, 0.065, 0.8232]], "relaxed_in": "r²SCAN+U (U = 1.7 eV on Mn)", "starting_structure": "a calculated one from the Alexandria database"}, "ground_state": {"method": "r²SCAN+U", "program": "dft", "energy_above_hull_meV_per_atom": 50, "magnetic_order": "ferromagnetic", "kind_of_order_is_decided_in_this_method": false}, "notes_on_the_results": {"notes": ["Spin–orbit coupling is added to the collinear state by second variation. In r²SCAN the spin moments within atomic spheres are Mn 4.26, F 0.03 μB. This calculation leaves out the U, so its moments and gap differ from the ground state's. Without spin–orbit coupling, and on a rough k-mesh, the gap is about 3.7 eV.", "The spins come out lying in the plane at right angles to c. Along c they cost 0.0117 meV per magnetic atom more, so K = −0.0130 MJ/m³, to within about 0.0005 from the k-points and their smearing. K is less than semilocal functionals usually miss by in an insulator, so which direction is easier isn't settled.", "In meV per magnetic atom, the energy along [1 −1 0] less that along c is made of +0.0072 from spin–orbit coupling in second variation and −0.0188 from the dipolar fields between the atoms (without a sample's shape). Half the change in each element's spin–orbit energy is Mn −0.0016, In +0.0004, Al +0.0001, F +0.0078. That splits what two elements cause together equally between them, and would add up to the first part if second order were exact.", "Orbital moments are means over a site's atoms, projected on orthogonalised (Löwdin) atomic orbitals, in second variation, and positive where parallel to the atom's spin.", "The anisotropy field 2|K|/M would be 0.081 T, but no field, magnetic hardness or energy product is given as a value, since K's sign isn't settled.", "The dipolar part is summed over the spin density of the run without spin–orbit coupling. It leaves out each atom's field on itself, taking an atom to be all the points that lie nearest to it. With touching spheres as the atoms, it would be −0.0072 meV per magnetic atom, in place of −0.0188.", "In its projected form, r²SCAN sees the spin density only along the direction that is being tested, so a tilt of the spins away from that direction has no exchange field.", "The finest k-mesh has 648 points, with a smearing of 0.05 eV. The directions are compared by their free energies at that smearing. The PAW data and the cutoff, of 627 eV, are the defaults of the DFT code.", "The remaining notes are on the crystal's structure and ground state.", "The magnetic order is undecided, since the lowest states are too close to rank with confidence.", "The gap depends on the order: in r²SCAN+U and on the same k-points, another state, with opposed spins and no net moment, has a gap that is 0.12 eV wider."]}, "run_times": {"this_property": ["r²SCAN single point (9 atoms, 81 k-points, spin-polarised): 13 s on 4 vCPUs (Intel Xeon).", "NumPy and SciPy, dipolar sum over the spin density: 6 s on 4 vCPUs (Intel Xeon).", "r²SCAN single point with force-theorem magnetic anisotropy, continued from the converged state (9 atoms, 81 k-points, 648-point k-mesh for the non-self-consistent bands, spin-polarised): 82 s on 4 vCPUs (Intel Xeon).", "Together these used 6.7 vCPU-minutes."]}}